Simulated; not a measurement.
{"formula": "NiCl2", "space_group": "R-3m", "property": "barrier to an ion's migration", "of": {"ion": "Cl", "charge": -1, "mechanism": "vacancy", "path": "the easiest"}, "method": {"name": "r²SCAN+U+rVV10 (U = 2.4 eV on Ni) in a supercell, on paths from nudged elastic bands in the learned potential PET-OMat", "program": "The DFT code, with UPET 0.3.1 and ASE 3.30 for the paths", "known_error": "For halide vacancies in seven simple salts in our tests, plain r²SCAN missed measured barriers by about 0.15 eV on average, and made the fluorides' too low; the highest of those barriers is about 1.0 eV; none of those tests was on a magnet."}, "notes": ["The barrier is the least energy, above the lowest form of one isolated vacancy, at which the hops that were found join into an endless path. The energy to make the vacancy, its binding to other defects, and zero-point motion are left out.", "The supercell has 96 atoms and repeats every 13.9 Å, with the crystal's lattice held. The vacancy is made by removing Cl⁻, against a uniform background charge, so no polaron goes with it.", "The potential's own figures and the size corrections come from structures that the learned potential PET-OMat relaxed and DFT didn't. The potential was trained on PBE, and has no notion of charge.", "Each energy has its own size correction, for the strain between the defect and its periodic copies, which the potential finds in a cell of 288 atoms. The nearest copies lie hardly farther off in the larger cell, so it shows only part of the strain.", "The search follows a limited number of forms and hops, and can miss a lower path.", "Fixed settings of the search for hops, unless a run says otherwise: BFGS relaxes the defect's forms to 0.015 eV/Å or for 150 steps, whichever comes first. Each hop is first relaxed halfway along, in up to 5 of the roomiest ways past the atoms in between. Only hops that may bear on a barrier, and a few more, get a band, by one of those ways. Another way gets one only if its middle lies below that band's top, so a lower way can be missed. A band starts with 5 to 9 images between its ends, and has springs of 1 eV/Å² and the improved tangent. FIRE moves it to 0.3 eV/Å or for 25 steps, and then, with its top image climbing and looser limits for the others, to 0.04 eV/Å or for 80 steps. A band that passes a resting place is split there. A top image that hasn't settled is then moved on its own, by BFGS. A hop is given up if its ends relax to other places, if over 0.12 eV/Å is left on its top image, or if an atom jumps over 2.2 Å between images. In a larger cell BFGS relaxes each form and saddle to 0.01 eV/Å or for 110 steps, with a saddle kept from moving along its unstable mode, or along its band if none is found. It counts as lost there if its fastest atom's distance to one of its 4 nearest neighbours changes by over 0.3 Å. Any band still running 120 minutes into the search is stopped, and so is any relaxation at 180 minutes.", "Fixed settings of the denser bands in PET-OMat: up to 12 hops that still have no saddle, and may decide the easiest path or the barrier that was asked for, get such bands from two starts, and keep the lower. Those have 7 to 35 images between their ends, whatever number the run has set, and springs of 5 eV/Å². FIRE moves them whole for up to 250 steps, and only then do their top images climb, by BFGS. They are given up 220 minutes into the search, and in this potential the search's other two limits on time are 180 minutes longer than usual.", "Fixed settings of DFT's correction of a hop: it takes up to 10 quasi-Newton steps, which start from the potential's force constants and move no atom over 0.2 Å. They end once the next is predicted to change the energy by under 0.02 eV, or 0.06 after the last that is allowed, and that change is added. A saddle whose first forces reach 0.15 eV/Å (rms) is also tested by a step off it, if any step is left.", "The remaining notes are on the crystal's structure and ground state.", "In our tests on five chlorides and bromides, the gap in r²SCAN with a U was up to 1.5 eV too narrow.", "r²SCAN+U+rVV10 can choose the wrong magnetic order, or give one to a crystal that really has none."], "caution": "Some of these results are doubtful; see the notes after them.", "structure": {"cell": {"a": 3.467, "c": 17.229}, "sites": [["Ni", "3a", 0, 0, 0], ["Cl", "6c", 0, 0, 0.2562]], "relaxed_in": "r²SCAN+U+rVV10 (U = 2.4 eV on Ni)", "starting_structure": "a measured one from the Crystallography Open Database"}, "values": {"barrier_eV": 1.17, "path_crosses_the_crystal": "in the ab plane", "hops_calculated_in_DFT": [{"between": "two Cl sites", "length_Å": 3.47, "direction": "along a", "saddle_above_the_lowest_form_eV": 1.17}], "neighbours_of_the_moving_ion": {"at_the_limiting_saddle": "1 Ni at 2.21 Å, 2 more Ni at 2.98 Å and 4 Cl at 3.02 to 3.28 Å", "nearest_other_atom_there": "Cl at 3.72 Å", "nearest_Ni_there_had_they_not_moved": "2.04 Å", "nearest_Ni_when_it_is_on_its_lattice_site": "3 at 2.40 Å"}, "size_correction_in_the_barrier_eV": -0.01, "by_the_learned_potential_alone": {"barrier_eV": 1.01, "energies_along_the_limiting_hop_without_size_correction_eV": [0.0, 0.18, 0.48, 0.82, 1.03, 0.82, 0.48, 0.17, 0.0], "limiting_hop_bows_by_Å": 0.5}}, "ground_state": {"method": "r²SCAN+U+rVV10", "program": "dft", "energy_above_hull_meV_per_atom": 0, "magnetic_order": "antiferromagnetic"}, "notes_on_the_results": {"notes": ["The supercell's net moment is 0.0 μB with the vacancy at rest, and 0.0 at the saddle. Each was started from one pattern of spins, and other states of the spins or orbitals, which weren't searched, could shift the barrier.", "On the potential's vacancy and saddle, r²SCAN+U+rVV10 found forces of 0.11 eV/Å (rms). Relaxing them in r²SCAN+U+rVV10 moved atoms by up to 0.08 Å. That took 2 steps for the vacancy and 1 step for the saddle.", "Of 5 candidate hops, the potential has a finished band for 4. With no correction for the cell's size, it has the limiting hop's top at 1.03 eV. The lowest hops that this calculation left to the potential are one of 3.33 Å along ⟨2 −2 1⟩, with its top at 1.37 eV; one of 3.68 Å along ⟨2 −2 1⟩, at 1.57 eV; one of 4.81 Å, at 3.13 eV. Those with no finished band include one of 5.05 Å, whose roughly relaxed middle lies at 3.11 eV.", "Joining hops into one network in all three directions takes 1.72 eV, by a calculation that rests partly on structures which only the potential relaxed.", "To the potential this lattice is squeezed, with a mean pressure of 1.2 GPa, which can shift its own values. PET-OMat takes no spins as input, and learned mostly from parallel ones.", "In the supercell the potential has 1.03 eV for the saddle that limits its own easiest path, and on the same structures, with no atom moved, a second potential, MACE-MPA-0, has 1.10 eV."]}, "run_times": {"this_property": ["The learned potential PET-OMat, relaxations and nudged elastic bands for a vacancy's hops, then single points of the smaller cell in MACE-MPA-0 (95 atoms, at least 4 paths, minima and saddles relaxed again with 287 atoms): 4.5 min on 16 vCPUs (AMD EPYC).", "The learned potential PET-OMat, finite-difference Hessian to precondition DFT's steps, 2 runs (95 atoms): 64 to 66 s each on 4 vCPUs (AMD EPYC).", "r²SCAN+U+rVV10 single point, 5 runs (95 atoms, 1 k-point, spin-polarised, charged cell): 27 to 47 s each on 16 vCPUs (AMD EPYC), summing to 3.4 min.", "Together these used 2.3 vCPU-hours."]}}